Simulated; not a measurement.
{"formula": "Sr2MgAl2", "space_group": "Immm", "property": "plasma frequency and Fermi velocity", "method": {"name": "r²SCAN", "program": "The DFT code and BoltzTraP2 26.3.1", "known_error": "In our tests on 28 metals, its plasma frequencies missed the measured ones by 13% in the median and were mostly too high, most of all in the magnets Fe and FeSn, at 1.7 and 2.6 times the measured."}, "notes": ["BoltzTraP2 interpolated the bands from 1586 irreducible k-points. The sums over the Fermi surface are at 300 K, without spin–orbit coupling. The plasma frequency is Drude's, unscreened. All electrons are taken to have one mean free path λ, which isn't calculated. Correlations that make electrons heavier are left out.", "These are the figures of the magnetic order that is given, and can change much with that order."], "caution": "The crystal's structure or ground state is in some doubt; see the notes after the results.", "structure": {"cell": {"a": 4.863, "b": 5.987, "c": 10.409}, "sites": [["Sr", "4i", 0, 0, 0.3035], ["Mg", "2b", 0, 0.5, 0.5], ["Al", "4g", 0, 0.2628, 0]], "relaxed_in": "r²SCAN", "starting_structure": "a calculated one from the Alexandria database"}, "values": {"plasma_frequency_eV": 3.73, "rms_fermi_velocity_1e5_m_per_s": 5.4, "resistivity_times_mean_free_path_1e-16_ohm_m2": 20.5, "lowest_plasma_frequency_eV": 2.32, "highest_plasma_frequency_eV": 4.54, "resistivity_times_mean_free_path_along_best_axis_1e-16_ohm_m2": 14.6, "resistivity_times_mean_free_path_along_worst_axis_1e-16_ohm_m2": 43.3, "spin_polarisation_of_current_percent": 5}, "ground_state": {"method": "r²SCAN", "program": "dft", "energy_above_hull_meV_per_atom": 78, "magnetic_order": "ferromagnetic", "kind_of_order_is_decided_in_this_method": false}, "notes_on_the_results": {"notes": ["The plasma frequency is 4.54 eV along b, 3.97 along a and 2.32 along c, with a root mean square of 3.73.", "The resistivity times λ is 14.6 × 10⁻¹⁶ Ω m² along b, 18.1 along a and 43.3 along c, with a harmonic mean of 20.5.", "The mean plasma frequency is 2.70 eV for the majority spin and 2.57 eV for the minority spin, which add in squares. In these sums the two spins have 0.29 and 0.26 states per eV and atom, with root-mean-square velocities of 5.36 and 5.44 × 10⁵ m/s. With one relaxation time, the current's spin polarisation is 5%, in favour of the majority spin.", "The remaining notes are on the crystal's structure and ground state.", "The magnetic order is undecided, since the lowest states are too close to rank with confidence. DFT often gives a metal weak moments that the real one lacks, so this one's may not be real."]}, "run_times": {"this_property": ["r²SCAN single point with band energies, 7 runs (5 atoms, 600 k-points, spin-polarised): from 8 s (bands at 320 k-points) to 26 s (bands at 1,586 k-points) on 16 vCPUs, summing to 1.9 min.", "BoltzTraP2, band interpolation and Boltzmann transport, 4 runs (5 atoms): from 7 s (9 bands, 102 irreducible k-points) to 23 s (10 bands, 1,586 irreducible k-points) on 4 vCPUs (AMD EPYC), summing to 47 s.", "Together these used 34 vCPU-minutes."]}}